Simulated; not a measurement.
{"formula": "LuCo3B2", "space_group": "P6/mmm", "property": "relaxed structure and ground state", "method": {"name": "BEEF-vdW", "program": "VASP 6.6.1", "in_general": "The crystal is relaxed with density functional theory in VASP, a plane-wave PAW code, using BEEF-vdW, a nonlocal van der Waals functional that was trained on molecules, solids and surfaces, with spin. DFT starts from a learned potential's guess (PET-MAD or PET-OMat) where that lies near the starting structure, and from the starting structure too where the guess goes far. A few collinear magnetic orders are tried wherever a moment survives, and the relaxation keeps the starting symmetry unless such an order lowers it. All this is at 0 K, for perfectly ordered crystals, without zero-point energy, spin–orbit coupling or a Hubbard U. VASP gives the energies, forces and stresses, and our own optimiser moves the atoms and the cell, with the stress corrected for the finite cutoff."}, "structure": {"cell": {"a": 4.959, "c": 3.029}, "sites": [["Lu", "1a", 0, 0, 0], ["Co", "3g", 0.5, 0, 0.5], ["B", "2c", "1/3", "2/3", 0]], "relaxed_in": "BEEF-vdW", "starting_structure": "a measured one from the Crystallography Open Database", "before_relaxation": {"space_group": "P6/mmm", "cell": {"a": 4.959, "c": 3.035}, "sites": [["Lu", "1a", 0, 0, 0], ["Co", "3g", 0.5, 0, 0.5], ["B", "2c", "1/3", "2/3", 0]]}}, "values": {"volume_Å3_per_atom": 10.75, "density_g_per_cm3": 9.61, "formation_energy_eV_per_atom": -0.465, "band_gap_eV": 0.0, "magnetic_order": "none"}, "measured": ["Measured at an unlisted temperature: a = 4.959 Å and c = 3.035 Å (Dopovidi Akademii Nauk Ukrains'koi RSR, Seriya A: Fiziko-Tekhnichni ta Matematichni Nauki, page 939, 1969; COD 1510620). The relaxed volume is 0.2% smaller."], "notes_on_the_results": {"notes": ["Relaxed LuCo₃B₂: space group P6/mmm, 6 atoms in the primitive cell, 10.75 Å³ per atom, 9.61 g/cm³", "Neighbours: Lu has 6 B at 2.86 Å, 12 Co at 2.91 Å and 2 Lu at 3.03 Å. Co has 4 B at 2.08 Å, 4 Co at 2.48 Å and 4 Lu at 2.91 Å. B has 6 Co at 2.08 Å and 3 Lu at 2.86 Å [BCo₆Lu₃ tricapped trigonal prism].", "Formation energy: −0.465 eV per atom, from hcp Lu (space group P6_3/mmc), ferromagnetic hcp Co (space group P6_3/mmc) and α-rhombohedral B (space group R-3m).", "Magnetism: no moments. No lower state came from starting with parallel or opposed spins.", "Band gap (BEEF-vdW): none, so it is a metal. The density of states at the Fermi level, averaged over about 0.1 eV, is 0.52 per eV per atom."]}, "run_times": {"this_calculation": ["VASP, BEEF-vdW single point, 12 runs: from 30 s (6 atoms, 576 k-points, light settings) to 9.6 min (12 atoms, 264 k-points, spin-polarised, light settings) on 16 vCPUs, summing to 27 min.", "The learned potential PET-OMat, finite-difference Hessian to precondition DFT's relaxation, 2 runs (6 atoms): 8 to 11 s each on 4 vCPUs (Intel Xeon).", "VASP, BEEF-vdW relaxation, 2 runs (6 atoms): 2.2 min (360 k-points, 4 steps) and 4.1 min (832 k-points, 3 steps) on 16 vCPUs.", "VASP, BEEF-vdW single point with band energies (6 atoms, 832 k-points, bands at 168 k-points): 1.9 min on 16 vCPUs (AMD EPYC).", "Together these used 9.4 vCPU-hours."]}}